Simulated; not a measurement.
{"formula": "CrNb2Te6", "space_group": "P-1", "property": "one free layer's structure and bands, and the energy to peel it off the crystal", "method": {"name": "r²SCAN+rVV10", "program": "dft", "known_error": "Layers with moments or a Hubbard U are all but untested against measurement, and in our tests of r²SCAN+rVV10 on others its exfoliation energies lay within the wide scatter of measurements for three crystals and 35% under the one measurement for a fourth, and of gapless layers only graphene has been compared, whose work function it put 0.3 eV too low."}, "notes": ["The layer's values leave out spin–orbit coupling.", "The free layer keeps the order of spins that it has within the crystal, and no other was tried.", "r²SCAN can give a metal moments that the real one lacks, so the layer's may be false, and so may the bands that it has with them.", "The shortest contact between the crystal's layers is Te–Te.", "The layer was relaxed with about 14 Å of vacuum between its images, keeping its symmetry, and wasn't tested for distortions or unstable vibrations. Its cell is converged to about 0.3% by its stress, with any steps made between relaxations in fixed cells.", "The space group and the ground state are the bulk crystal's, as are the sizes of the errors in the later notes, though their warnings about the method hold for the layer too.", "The remaining notes are on the crystal's structure and ground state.", "r²SCAN+rVV10 can give a metal moments that are too large, or that the real one lacks, and can choose the wrong order."], "caution": "Some of these results are doubtful; see the notes after them.", "structure": {"free_layer": {"layer_group_in_its_standard_setting": "p-1", "cell": {"a": 9.833, "b": 14.668, "gamma": 100.87}, "columns": ["element", "x", "y", "height_Å", "moment_within_its_sphere_μB"], "atoms": [["Nb", 0.3447, 0.3026, -0.018, -0.31], ["Nb", 0.3447, 0.8026, -0.018, 0.31], ["Nb", 0.3454, 0.0477, -0.014, 0.6], ["Nb", 0.3454, 0.5477, -0.014, -0.6], ["Nb", 0.6546, 0.4523, 0.014, -0.6], ["Nb", 0.6546, 0.9523, 0.014, 0.6], ["Nb", 0.6553, 0.1974, 0.018, 0.31], ["Nb", 0.6553, 0.6974, 0.018, -0.31], ["Cr", 0.9926, 0.1256, -0.01, -2.9], ["Cr", 0.9926, 0.6256, -0.01, 2.9], ["Cr", 0.0074, 0.3744, 0.01, 2.9], ["Cr", 0.0074, 0.8744, 0.01, -2.9], ["Te", 0.4431, 0.432, -1.919, 0.01], ["Te", 0.4431, 0.932, -1.919, -0.01], ["Te", 0.4452, 0.183, -1.872, -0.01], ["Te", 0.4452, 0.683, -1.872, 0.01], ["Te", 0.7793, 0.0968, -1.777, 0.03], ["Te", 0.7793, 0.5968, -1.777, -0.03], ["Te", 0.1097, 0.2629, -1.705, 0.0], ["Te", 0.1097, 0.7629, -1.705, 0.0], ["Te", 0.7874, 0.3473, -1.69, -0.03], ["Te", 0.7874, 0.8473, -1.69, 0.03], ["Te", 0.1073, 0.0164, -1.683, 0.06], ["Te", 0.1073, 0.5164, -1.683, -0.06], ["Te", 0.8927, 0.4836, 1.683, -0.06], ["Te", 0.8927, 0.9836, 1.683, 0.06], ["Te", 0.2126, 0.1527, 1.69, 0.03], ["Te", 0.2126, 0.6527, 1.69, -0.03], ["Te", 0.8903, 0.2371, 1.705, 0.0], ["Te", 0.8903, 0.7371, 1.705, 0.0], ["Te", 0.2207, 0.4032, 1.777, -0.03], ["Te", 0.2207, 0.9032, 1.777, 0.03], ["Te", 0.5548, 0.317, 1.872, 0.01], ["Te", 0.5548, 0.817, 1.872, -0.01], ["Te", 0.5569, 0.068, 1.919, -0.01], ["Te", 0.5569, 0.568, 1.919, 0.01]], "relaxed_in": "r²SCAN+rVV10"}, "bulk_crystal": {"cell": {"a": 7.366, "b": 8.228, "c": 8.947, "alpha": 110.06, "beta": 102.14, "gamma": 90.03}, "sites": [["Cr", "2i", 0.249, 0.006, 0.0075], ["Nb", "2i", 0.1017, 0.3491, 0.3477], ["Nb", "2i", 0.4079, 0.6519, 0.6538], ["Te", "2i", 0.0019, 0.7568, 0.9989], ["Te", "2i", 0.1666, 0.4087, 0.6784], ["Te", "2i", 0.1678, 0.918, 0.6765], ["Te", "2i", 0.3307, 0.5922, 0.3179], ["Te", "2i", 0.3338, 0.0837, 0.3365], ["Te", "2i", 0.4957, 0.7607, 0.0002]], "relaxed_in": "r²SCAN+rVV10", "starting_structure": "a guess, made by putting other elements into a known structure and scaling its cell"}}, "values": {"exfoliation_energy_meV_per_Å2": 22.2, "exfoliation_energy_meV_per_atom": 88, "exfoliation_energy_from_a_better_stacking_meV_per_Å2": 23.0, "layer_band_gap_eV": 0.0, "layer_states_at_fermi_level_per_eV_per_atom": 0.3, "layer_work_function_eV": 5.01, "layer_magnetic_order": "antiferromagnetic", "layer_thickness_between_outermost_nuclei_Å": 3.84, "layer_strain_when_freed_percent": {"least": -0.5, "greatest": -0.2}, "layer_spacing_in_the_crystal_Å": 6.96, "shortest_contact_between_layers_Å": 3.95}, "ground_state": {"method": "r²SCAN+rVV10", "program": "dft", "energy_above_hull_meV_per_atom": 49, "magnetic_order": "antiferromagnetic"}, "notes_on_the_results": {"notes": ["By an estimate from runs of rigid layers, the crystal would gain 0.9 meV/Å² by sliding its layers to another stacking.", "The cell given is the layer's magnetic one, with 2 times the area of its chemical cell.", "The remaining notes are on the crystal's structure and ground state.", "The crystal's relaxation began in space group C2/m with 9 atoms in the primitive cell, and didn't keep that symmetry.", "Against the structure on which the magnetic orders were first compared, the lowest one's relaxation strains the crystal by up to 1.0% and shifts atoms by up to 0.12 Å."]}, "run_times": {"this_property": ["r²SCAN+rVV10 single point, 11 runs (36 atoms, spin-polarised): from 77 s (24 k-points, cell with vacuum) to 9.9 min (240 k-points) on 16 vCPUs, summing to 67 min.", "r²SCAN+rVV10 relaxation in a fixed cell, 5 runs (36 atoms, 24 k-points, spin-polarised, cell with vacuum): from 2.4 min (6 steps) to 5.1 min (7 steps) on 16 vCPUs (Intel Xeon), summing to 18 min.", "r²SCAN+rVV10 single point with band energies (36 atoms, 24 k-points, bands at 80 k-points, spin-polarised, cell with vacuum): 7.5 min on 16 vCPUs (Intel Xeon).", "Together these used 25 vCPU-hours."]}}